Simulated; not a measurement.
{"formula": "Na3FeB4O9", "space_group": "P2_1/m", "property": "effective masses", "method": {"name": "r²SCAN+U without spin–orbit coupling or phonons, as the bare bands' conductivity masses, averaged over each edge's carriers at 300 K", "program": "The DFT code and BoltzTraP2 26.3.1"}, "notes": ["A carrier's mass is the harmonic mean over directions.", "The distance to the next band is the least at one k-point, among the states within 0.1 eV of the edge.", "The moments are held in their order, which a real crystal may have lost at 300 K. Another order, even of nearly the same energy, can halve or double a heavy mass.", "Values are capped at 50 mₑ. A heavier mass is only rough, and the interpolation's noise can make it far too light.", "These masses can depend strongly on the U, and with the same U two codes differed by a quarter in one of our tests. Real carriers in such a crystal may hop as small polarons, which are left out.", "The remaining notes are on the crystal's structure and ground state.", "In our tests on oxides, the gap in r²SCAN with a U missed measured ones by 0.5 eV on average, and was about as often too wide as too narrow.", "r²SCAN+U can choose the wrong magnetic order, or give one to a crystal that really has none."], "caution": "Some of these results are doubtful; see the notes after them.", "structure": {"cell": {"a": 6.222, "b": 8.763, "c": 6.838, "beta": 99.78}, "sites": [["Na", "2e", 0.0773, 0.25, 0.5035], ["Na", "4f", 0.2521, 0.5331, 0.824], ["Fe", "2e", 0.2857, 0.25, 0.1323], ["B", "2e", 0.4856, 0.25, 0.7756], ["B", "2e", 0.6247, 0.25, 0.4712], ["B", "4f", 0.251, 0.5469, 0.2817], ["O", "2e", 0.2852, 0.25, 0.8586], ["O", "2e", 0.4348, 0.25, 0.5623], ["O", "2e", 0.5755, 0.25, 0.2585], ["O", "4f", 0.132, 0.0819, 0.2199], ["O", "4f", 0.2337, 0.6119, 0.4612], ["O", "4f", 0.3819, 0.6093, 0.1585]], "relaxed_in": "r²SCAN+U (U = 2.5 eV on Fe)", "starting_structure": "a guess, made by putting other elements into another crystal's structure, and relaxing or resizing it with learned potentials"}, "values": {"electron_mass_mₑ": "over 50", "electron_masses_by_direction_mₑ": {"along b": "over 50", "along a": "over 50", "normal to the ab plane": "over 50"}, "electron_density_of_states_mass_mₑ": 28, "effective_density_of_conduction_states_at_300_K_per_cm3": 3.7e+21, "distance_to_the_next_conduction_band_of_its_spin_eV": 0.0, "hole_mass_mₑ": 9.4, "hole_masses_by_direction_mₑ": {"along b": 3.4, "along a": 42, "normal to the ab plane": "over 50"}, "hole_density_of_states_mass_mₑ": 11, "effective_density_of_valence_states_at_300_K_per_cm3": 8.7e+20, "distance_to_the_next_valence_band_of_its_spin_eV": 0.0}, "ground_state": {"method": "r²SCAN+U", "program": "dft", "energy_above_hull_meV_per_atom": 0, "magnetic_order": "antiferromagnetic"}, "notes_on_the_results": {"notes": ["Electrons: 110 mₑ along b, 230 along a and over 100000 normal to the ab plane, with a harmonic mean of 230. Their density-of-states mass, with all bands and valleys, is 28.0 mₑ. At the edge's own wavevector, the next band of its spin lies 0.02 eV higher. Among the states within 0.1 eV of the edge, that vertical distance falls to zero.", "Holes: 3.40 mₑ along b, 41.5 along a and 480 normal to the ab plane, with a harmonic mean of 9.38. Their density-of-states mass, with all bands and valleys, is 10.6 mₑ. At the edge's own wavevector, the next band of its spin lies 0.01 eV lower. Among the states within 0.1 eV of the edge, that vertical distance falls to zero.", "The magnetic cell is twice as large as the crystal's primitive cell. That folds the bands, so the next band can be the same one, brought from another wavevector.", "The interpolation failed our checks on a uniform k-mesh of 72 points, so these masses are from one of 240, with any finer points near the band edges."], "on_the_method": {"known_error": "We have no test on magnets or on bands as narrow as its electrons' and holes', whose masses depend strongly on the functional and the U, and whose real carriers often hop as small polarons."}}, "run_times": {"this_property": ["r²SCAN+U single point with band energies, 15 runs (68 atoms, 60 k-points, spin-polarised): from 15 s (bands at 1 k-point) to 7.1 min (bands at 160 k-points) on 16 vCPUs, summing to 56 min.", "BoltzTraP2, band interpolation and Boltzmann transport, 2 runs (68 atoms, 40 bands): 6 s (134 irreducible k-points) and 9 s (568 irreducible k-points) on 4 vCPUs (AMD EPYC).", "Together these used 15 vCPU-hours."]}}